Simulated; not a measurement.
{"conductor": "WC (WC type)", "space_group": "P-6m2 (187)", "shape": "a free-standing (10-10) film whose faces are the two unlike sides of one cut, with the upper ending in C", "atoms_in_the_bare_cut's_repeat": "W5C5", "nominal_thickness_nm_at_r²SCAN's_lattice": 1.26, "series": ["The (10-10) films of WC (WC type) whose faces are the two unlike sides of one cut, with the upper ending in C", "Conductors' bare films of about 1.15 nm in thickness"], "about": "The ballistic conductance counts the channels that are open along the current, with the atoms at rest. It's the most that this perfect periodic structure could pass, with ideal contacts, and isn't a resistivity: a real line conducts far less once it's longer than a mean free path, and roughness can scatter its surface's states most.", "method": "Plane-wave PAW DFT in VASP, in r²SCAN, PBEsol, RPBE and PBEsol+SOC, at 450 eV, with the datasets C and W_sv, about 15 Å of vacuum and no dipole correction. The structure is r²SCAN's, and in PBEsol and RPBE it's scaled evenly to that method's own bulk volume, without being relaxed again. PBEsol+SOC adds spin–orbit coupling to PBEsol's converged potential, without further self-consistency. The self-consistent run, which gives the work function, has a Gaussian smearing of 0.06 eV, and k-points that span 60 Å or more. In its fixed potential we took the bands and their slopes at 1287 k-points in r²SCAN, on a mesh that is 2 times as fine near the Fermi level. Our own script then continued each level linearly across its cell of that mesh, found the chemical potential at 300 K, and averaged the number of open channels over the electrons' energies. The bulk's values are calculated likewise, along the same direction. The nominal thickness is that of a layer that holds the conductor's atoms at the bulk's mean volume for an atom. The excess energy is at 0 K, over as much of the bulk crystal as its atoms make. 1 fΩ m² is 10⁻¹⁵ Ω m², and one quantum is 77.5 µS.", "structure_found_by": "It's a flat cut through the crystal. It keeps r²SCAN's bulk lattice along its plane, in the shortest repeat. PBEsol relaxed all its atoms, both as cut and from a shaken start with no symmetry. The shaken one ended no lower, to within 5 meV, so r²SCAN then relaxed the other. Longer repeats and other packings weren't searched, so it needn't be the lowest form, and a real film might reconstruct or break up. r²SCAN's relaxation has 0.1 eV of smearing, and k-points that span 40 Å or more. With those it also tried a start with parallel moments and one with mixed signs. The cell is 0.023 eV lower with moments, so it was relaxed again with them, and the other methods start from those. Each method's final run also started from larger moments, whose state is taken, with no further relaxation, if it's over 3 meV lower. Another magnetic order may be lower still.", "tests": "Our sums gave free electrons' exact conductance within 1% in one, two and three dimensions, but they can miscount at a node or a small gap, usually upwards, unless the mesh there is very fine. Several metals' bulk conductances are within about 1% of those that a second code, our DFT code, gave by another method, and CoSi's and CuAl2's within 3%. A finer mesh moved most tested bulks' by at most about 1%. In seven films, of Cu, Ru, Mo, NiAl, MoP, CoSi and NbAs, a cutoff of 600 eV, 5 Å more vacuum, denser k-points or a finer mesh for the bands moved r²SCAN's conductance by at most 1.1%, its excess energy by 0.4% and its work function by 0.03 eV (0.7%). ", "lab_check": "The conductance hasn't been checked against measurements. The work functions missed our check, on 24 clean faces of ten elements, in films of 1.5 nm or more, against Derry, Kern and Worth's recommended values (as arXiv:1902.07811 quotes them). On average r²SCAN's were 0.28 eV (5.9%) off, PBEsol's 0.20 eV (4.2%) and RPBE's 0.41 eV (8.7%), mostly too low, where our mark was 5%. Their changes between faces were 38 to 43% off, against a mark of 35%, though about 89% had the right sign.", "doubts": ["Some of these results are doubtful; see the notes after them."], "results": {"r²SCAN": {"ballistic_conductance_along": {"[0001]": {"in_quanta_of_2e2_over_h_per_nm_of_width": 9.07, "per_area_of_the_cross_section_per_fOhm_m2": 0.557, "the_bulk's_per_fOhm_m2": 0.221, "over_the_bulk's": 2.51, "quanta_with_the_chemical_potential_shifted_by_eV": {"-0.2": 9.35, "-0.1": 9.33, "+0.1": 9.52, "+0.2": 9.29}, "percent_in_the_up_spin": 48, "conductivity_over_the_bulk's_if_all_states_had_one_lifetime": 2.05}, "[1-210]": {"in_quanta_of_2e2_over_h_per_nm_of_width": 11.1, "per_area_of_the_cross_section_per_fOhm_m2": 0.679, "the_bulk's_per_fOhm_m2": 0.264, "over_the_bulk's": 2.57, "quanta_with_the_chemical_potential_shifted_by_eV": {"-0.2": 13.5, "-0.1": 12.3, "+0.1": 10.1, "+0.2": 8.67}, "percent_in_the_up_spin": 47, "conductivity_over_the_bulk's_if_all_states_had_one_lifetime": 2.89}}, "density_of_states_at_the_chemical_potential_per_eV_and_atom_of_the_conductor": 0.284, "the_bulk's_density_of_states": 0.135, "mean_of_the_two_faces'_work_functions_eV": 5.38, "excess_energy_eV_per_atom": 0.404, "excess_energy_per_nominal_surface_J_m2": 3.91, "moments_in_the_atoms'_spheres_muB": {"least": -0.04, "most": 0.2, "sum": 0.21}, "another_state_of_the_spins": {"from": "larger starting moments", "the_cell's_energy_over_the_state_above_eV": -0.001, "moments_muB": {"least": -0.08, "most": 0.2, "sum": 0.11}}}, "PBEsol": {"lengths_scaled_by": 0.9952, "ballistic_conductance_along": {"[0001]": {"in_quanta_of_2e2_over_h_per_nm_of_width": 10.6, "per_area_of_the_cross_section_per_fOhm_m2": 0.656, "the_bulk's_per_fOhm_m2": 0.245, "over_the_bulk's": 2.68, "quanta_with_the_chemical_potential_shifted_by_eV": {"-0.2": 10.4, "-0.1": 10.7, "+0.1": 11.1, "+0.2": 10.4}, "conductivity_over_the_bulk's_if_all_states_had_one_lifetime": 2.09}, "[1-210]": {"in_quanta_of_2e2_over_h_per_nm_of_width": 12.4, "per_area_of_the_cross_section_per_fOhm_m2": 0.767, "the_bulk's_per_fOhm_m2": 0.303, "over_the_bulk's": 2.53, "quanta_with_the_chemical_potential_shifted_by_eV": {"-0.2": 14.5, "-0.1": 13.5, "+0.1": 10.7, "+0.2": 8.79}, "conductivity_over_the_bulk's_if_all_states_had_one_lifetime": 2.52}}, "density_of_states_at_the_chemical_potential_per_eV_and_atom_of_the_conductor": 0.36, "the_bulk's_density_of_states": 0.15, "mean_of_the_two_faces'_work_functions_eV": 5.4, "excess_energy_eV_per_atom": 0.41, "excess_energy_per_nominal_surface_J_m2": 4.0, "moments_in_the_atoms'_spheres_muB": "none"}, "RPBE": {"lengths_scaled_by": 1.0065, "ballistic_conductance_along": {"[0001]": {"in_quanta_of_2e2_over_h_per_nm_of_width": 10.2, "per_area_of_the_cross_section_per_fOhm_m2": 0.624, "the_bulk's_per_fOhm_m2": 0.229, "over_the_bulk's": 2.73, "quanta_with_the_chemical_potential_shifted_by_eV": {"-0.2": 10.2, "-0.1": 10.5, "+0.1": 10.9, "+0.2": 10.2}, "percent_in_the_up_spin": 49, "conductivity_over_the_bulk's_if_all_states_had_one_lifetime": 2.13}, "[1-210]": {"in_quanta_of_2e2_over_h_per_nm_of_width": 12.1, "per_area_of_the_cross_section_per_fOhm_m2": 0.737, "the_bulk's_per_fOhm_m2": 0.275, "over_the_bulk's": 2.68, "quanta_with_the_chemical_potential_shifted_by_eV": {"-0.2": 14.4, "-0.1": 13.5, "+0.1": 10.6, "+0.2": 8.58}, "percent_in_the_up_spin": 49, "conductivity_over_the_bulk's_if_all_states_had_one_lifetime": 2.78}}, "density_of_states_at_the_chemical_potential_per_eV_and_atom_of_the_conductor": 0.37, "the_bulk's_density_of_states": 0.151, "mean_of_the_two_faces'_work_functions_eV": 5.19, "excess_energy_eV_per_atom": 0.358, "excess_energy_per_nominal_surface_J_m2": 3.42, "moments_in_the_atoms'_spheres_muB": {"least": 0.0, "most": 0.05, "sum": 0.06}}, "PBEsol+SOC": {"lengths_scaled_by": 0.9952, "ballistic_conductance_along": {"[0001]": {"in_quanta_of_2e2_over_h_per_nm_of_width": 9.99, "per_area_of_the_cross_section_per_fOhm_m2": 0.616, "the_bulk's_per_fOhm_m2": 0.239, "over_the_bulk's": 2.58, "quanta_with_the_chemical_potential_shifted_by_eV": {"-0.2": 10.1, "-0.1": 10.0, "+0.1": 9.96, "+0.2": 9.75}, "conductivity_over_the_bulk's_if_all_states_had_one_lifetime": 2.06}, "[1-210]": {"in_quanta_of_2e2_over_h_per_nm_of_width": 12.0, "per_area_of_the_cross_section_per_fOhm_m2": 0.741, "the_bulk's_per_fOhm_m2": 0.298, "over_the_bulk's": 2.48, "quanta_with_the_chemical_potential_shifted_by_eV": {"-0.2": 13.7, "-0.1": 13.0, "+0.1": 10.7, "+0.2": 9.13}, "conductivity_over_the_bulk's_if_all_states_had_one_lifetime": 2.54}}, "density_of_states_at_the_chemical_potential_per_eV_and_atom_of_the_conductor": 0.36, "the_bulk's_density_of_states": 0.156}}, "agreement_on_the_conductance_per_area": {"[0001]": {"range_across_methods_as_percent_of_their_mean": 16, "it_is": "above the bulk's in every method"}, "[1-210]": {"range_across_methods_as_percent_of_their_mean": 12, "it_is": "above the bulk's in every method"}}, "inside_the_film": {"about": "In r²SCAN. The shares of the conductance along [0001] weigh each state by its projections on the atoms' spheres, which favour d orbitals.", "layers": 10, "spacings_of_the_top_layers_in_the_bulk_and_here_A": [[0.842, 0.621], [1.684, 1.709], [0.842, 0.834]], "percent_of_the_conductance_by_layer_from_the_top": [["C", 9.3], ["W", 11.4], ["C", 2.3], ["W", 6.7], ["C", 0.9], ["W", 6.6], ["C", 1.4], ["W", 9.9], ["C", 2.9], ["W", 48.5]]}, "structure_in_r²SCAN": {"repeat_A": [[2.8405, 0.0, 0.0], [0.0, 2.9164, 0.0]], "currents'_directions": {"[0001]": [1.0, 0.0, 0.0], "[1-210]": [0.0, -1.0, 0.0]}, "atoms_A": [["W", 2.84, 0.0, 7.548], ["C", 1.42, -1.458, 8.325], ["W", 2.84, -1.458, 10.017], ["C", 1.42, 0.0, 10.862], ["W", 2.84, 0.0, 12.545], ["C", 1.42, -1.458, 13.384], ["W", 2.84, -1.458, 15.07], ["C", 1.42, 0.0, 15.904], ["W", 2.84, 0.0, 17.612], ["C", 1.42, -1.458, 18.233]], "their_moments_muB": [0.0, 0.0, 0.0, 0.0, 0.0, 0.0, 0.02, 0.02, -0.04, 0.21]}, "notes_on_the_results": {"doubts": ["It has moments in r²SCAN, unlike the bulk in these runs. r²SCAN tends to overestimate a metal's moments, so they may be too large or spurious.", "The methods differ by over half on the largest moment, which is part of their spread.", "In r²SCAN two starts ended in different states of the spins. "]}, "run_times": ["r²SCAN relaxation of a bulk crystal, in VASP, 2 runs (2 atoms): 16 to 41 s each on 16 vCPUs (AMD EPYC, Intel Xeon).", "r²SCAN bands of a bulk crystal, in VASP (2 atoms): 1,062 s on 16 vCPUs (AMD EPYC).", "PBEsol relaxation of a bulk crystal, in VASP, 2 runs (2 atoms): 11 to 50 s each on 16 vCPUs (AMD EPYC, Intel Xeon).", "PBEsol bands of a bulk crystal, in VASP (2 atoms): 257 s on 16 vCPUs (AMD EPYC).", "RPBE relaxation of a bulk crystal, in VASP, 2 runs (2 atoms): 10 to 38 s each on 16 vCPUs (AMD EPYC, Intel Xeon).", "RPBE bands of a bulk crystal, in VASP (2 atoms): 310 s on 16 vCPUs (AMD EPYC).", "PBEsol bands with spin–orbit coupling of a bulk crystal, in VASP (2 atoms): 1,563 s on 16 vCPUs (AMD EPYC).", "PBEsol relaxation of a film, in VASP, 2 runs (10 atoms): 274 to 472 s each on 16 vCPUs (Intel Xeon).", "r²SCAN relaxation of a film, in VASP, 2 runs (10 atoms): 439 to 724 s each on 16 vCPUs (AMD EPYC).", "r²SCAN single point of a film, in VASP, 3 runs (10 atoms): 547 to 3,027 s each on 16 vCPUs (AMD EPYC).", "r²SCAN bands of a film, in VASP (10 atoms): 6,682 s on 16 vCPUs (AMD EPYC).", "r²SCAN single point of a bulk crystal, in VASP (2 atoms): 152 s on 16 vCPUs (AMD EPYC).", "PBEsol bands of a film, in VASP (10 atoms): 2,757 s on 16 vCPUs (AMD EPYC).", "PBEsol single point of a film, in VASP (10 atoms): 262 s on 16 vCPUs (Intel Xeon).", "PBEsol single point of a bulk crystal, in VASP (2 atoms): 54 s on 16 vCPUs (AMD EPYC).", "RPBE bands of a film, in VASP (10 atoms): 3,010 s on 16 vCPUs (AMD EPYC).", "RPBE single point of a film, in VASP (10 atoms): 287 s on 16 vCPUs (AMD EPYC).", "RPBE single point of a bulk crystal, in VASP (2 atoms): 43 s on 16 vCPUs (AMD EPYC).", "PBEsol bands with spin–orbit coupling of a film, in VASP (10 atoms): 2,427 s on 16 vCPUs (AMD EPYC)."]}